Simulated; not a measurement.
{"formula": "InAs", "space_group": "F-43m", "property": "doping limits", "method": {"name": "r²SCAN+rVV10 supercells of the charged native defects, at one k-point, corrected for their size, and set against HSE06's band edges, with the energies of some that come near setting a limit from a larger supercell of 128 atoms", "program": "VASP 6.6.1, with our DFT code for the band edges and the permittivity, and pydefect 0.10.1 for the correction", "known_error": "Where two crystals' limits differed by 0.75 eV or more, the one with the lower value had reached the higher measured carrier density in 26 of 26 p-type pairs, mostly against three oxides, and 36 of 47 n-type ones, and in wide gaps the limits can be too hopeful by 0.7 eV or more."}, "notes": ["A limit is the Fermi level at which the first of these native defects costs nothing, and says nothing of whether a dopant dissolves or is shallow."], "caution": "The crystal's structure or ground state is in some doubt; see the notes after the results.", "structure": {"cell": {"a": 6.082}, "sites": [["In", "4a", 0, 0, 0], ["As", "4c", 0.25, 0.25, 0.25]], "relaxed_in": "r²SCAN+rVV10", "starting_structure": "a measured one from the Crystallography Open Database"}, "values": {"host_band_gap_eV": 0.43, "p_type_limit_above_valence_band_eV": -0.75, "n_type_limit_below_conduction_band_eV": -1.23, "growth_for_these_limits": "the best for each doping"}, "ground_state": {"method": "r²SCAN+rVV10", "program": "our DFT code", "energy_above_hull_meV_per_atom": 0, "magnetic_order": "none"}, "notes_on_the_results": {"notes": ["The limits are from vacancies of In and As; interstitial In and As; the antisites As on In and In on As. Net charges are in brackets, with any spin. With its electrons paired, each is taken at its usual charges, or, if it has none, at growing charges of both signs, up to one that is too great for it, and beyond 4 only as far as its ions' full charges lead. Unpaired electrons are tried where one of those states has a level for them. A listed state needn't be the defect's stable one anywhere in the gap, and at a high charge may include carriers that the host traps beside it. The supercell has 54 atoms, and its images lie 12.9 Å apart. There, at one mean-value k-point, away from Γ, VASP relaxed 46 defect structures with PBEsol, and then, with r²SCAN+rVV10, each defect's best at each charge that it held. A relaxation stops, often at its first step in the second functional, once it is predicted to gain under 4 meV more in the first or 8 meV in the second, and that gain is counted. One that runs out of steps may have up to 50 meV left. The size correction (after Kumagai and Oba) uses a static permittivity of 14.9, from our DFT code's perturbation theory with r²SCAN. That functional gives this crystal a direct gap of only 0.15 eV, so the permittivity is a rough one, from a coarse k-mesh that avoids the points of high symmetry.", "Aligned by the mean electrostatic potential, HSE06's valence-band top lies 0.14 eV below r²SCAN+rVV10's, and its conduction-band bottom 0.16 eV above r²SCAN+rVV10's, whose gap is 0.13 eV with the supercell's settings. The chemical potentials are bounded by the crystal's competing phases, calculated in our DFT code with r²SCAN+rVV10 at 0 K. Any lower form of its own formula is ignored.", "With r²SCAN+rVV10, VASP also relaxed the defects that come within 0.2 eV of setting a limit in a larger supercell, of 128 atoms whose images lie 17.2 Å apart, and corrected them likewise. That changed their energies by −0.07 eV for interstitial In (3+), −0.09 eV for As on In (2+), +0.01 eV for interstitial As (3+), +0.01 eV for the In vacancy (3−), +0.08 eV for the As vacancy (3−), +0.07 eV for the As vacancy (4−, spin 1/2) and −0.14 eV for In on As (2−). The results include those changes, while the structures and the other defects' energies are the first cell's. The first cell alone gave a p-type limit of −0.78 eV and an n-type limit of −1.23 eV. In our tests, doubling the cell once more moved such defects' pinning levels by 0.03 eV on average, either way, and by 0.16 at most.", "p-type limit: −0.75 eV, counted from the valence-band top into the gap, and so inside the band. Only with the Fermi level there would interstitial In (3+) and As on In (2+) cost nothing. This is in the growth that favours p-type doping most, with chemical potentials, counted from the elements at 0 K, of −0.32 eV for In and −0.40 eV for As.", "In that growth, with the Fermi level at the valence-band top, the formation energies, in the order in which the donors would pin it, are 2.24 eV for interstitial In (3+), 1.49 eV for As on In (2+), 2.88 eV for interstitial As (3+), 2.06 eV for interstitial In (2+, spin 1/2), 2.47 eV for interstitial As (2+, spin 1/2), 1.63 eV for As on In (+, spin 1/2), 1.81 eV for the As vacancy (+), 2.19 eV for interstitial In (+) and 2.61 eV for interstitial As (+). Where a defect costs more at a greater charge, by these energies it never takes that charge with the Fermi level in the gap. Interstitial In (3+) has 4 In at 2.92 to 2.95 Å and 6 As at 2.96 to 3.07 Å.", "n-type limit: −1.23 eV, counted from the conduction-band bottom into the gap, and so inside the band. Only with the Fermi level there would the In vacancy (3−) cost nothing. This is in the growth that favours n-type doping most, with chemical potentials, counted from the elements at 0 K, of 0.00 eV for In and −0.72 eV for As, in equilibrium with elemental In.", "In that growth, with the Fermi level at the conduction-band bottom, the formation energies, in the order in which the acceptors would pin it, are 3.68 eV for the In vacancy (3−), 3.85 eV for the As vacancy (3−), 2.62 eV for In on As (2−), 5.24 eV for the As vacancy (4−, spin 1/2), 3.03 eV for the As vacancy (2−, spin 1/2), 1.99 eV for In on As (−, spin 1/2), 6.80 eV for interstitial As (3−), 2.46 eV for the As vacancy (−), 5.70 eV for interstitial As (2−, spin 1/2) and 3.90 eV for interstitial As (−). Where a defect costs more at a greater charge, by these energies it never takes that charge with the Fermi level in the gap. Around the In vacancy (3−), its 4 nearest As (at first 2.63 Å away) move by 0.3 to 0.5 Å inwards.", "The As vacancy (3+), the As vacancy (2+) and the In vacancy (2−) are left out, since each doesn't hold that charge here, and takes electrons from the valence band or from distant atoms. Whether a defect holds a charge was tested only in PBEsol or r²SCAN, so a state that is left out might be held with the Fermi level between r²SCAN's band edge and HSE06's. The p-type limit lies beyond r²SCAN's own band edge, so such a state could pin the Fermi level sooner. A hole or an electron in a wide orbital that is made of a band's own states is taken to move with that band's edge from r²SCAN to HSE06. The formation energies above include that change, which is 0.29 eV for interstitial As (3+). Far inside a band, a charge state that wasn't calculated can form first. So may one that the defect doesn't hold at the band's edge. Such a limit can therefore be too hopeful, by up to about 1 eV.", "The remaining notes are on the crystal's structure and ground state.", "In r²SCAN+rVV10, a gap as narrow as this crystal's is often half the real one, or less."]}, "run_times": {"this_property": ["Our DFT code, r²SCAN single point, 2 runs (2 atoms): 2 s (6×6×6 k-mesh) and 6 s (9×9×9 k-mesh) on 4 vCPUs (AMD EPYC 9R45).", "Our DFT code, r²SCAN single point with band energies, 4 runs (2 atoms, 7×7×7 k-mesh): from 3 s (bands at 2 k-points) to 5 s (bands at 4 k-points) on 4 vCPUs, summing to 16 s.", "Our DFT code, HSE06 single point with band energies, 2 runs (2 atoms, 7×7×7 k-mesh): 5 s (bands at 1 k-point) and 17 s (bands at 2 k-points) on 16 vCPUs (AMD EPYC).", "Our DFT code, r²SCAN DFPT permittivity and Born charges with their ground state (2 atoms, 5×5×5 k-mesh): 16 s on 4 vCPUs (Intel Xeon Platinum 8488C).", "Our DFT code, r²SCAN DFPT Γ-point phonons with their ground state (2 atoms, 5×5×5 k-mesh): 31 s on 4 vCPUs (Intel Xeon Platinum 8259CL).", "pydefect, finite-size charge corrections, 73 runs: 2 to 6 s each on 4 vCPUs, summing to 3.3 min.", "Its runs, timed or not, include those on the perfect crystal, and any on an element, but not those behind its hull of competing phases."]}}